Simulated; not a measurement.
{"formula": "Ca3Cu4Ga4", "space_group": "I-43m", "property": "optical response and colour of a metal", "method": {"name": "r²SCAN", "program": "dft", "known_error": "In our tests on 21 metals, its reflectance near 633 nm missed the measured one by 4 percentage points in the median, but by 19 to 28 in copper, TiN and AuAl₂, and in an earlier test by 38 in VN."}, "notes": ["The spectrum is that of independent particles, without local fields or spin–orbit coupling. The free electrons' damping isn't calculated, but taken as 0.1 eV. The transitions between bands are smeared by 0.1 eV, and their lifetimes, which would smooth peaks and dips, are left out.", "A reflectance is a flat surface's at normal incidence, and the colour is that of its mirror reflection in daylight. They and ε are means over polarisations. The film is free-standing and has that mean ε, and the sunlight is AM1.5G. The sphere is far smaller than the wavelength, and a value for a range is a mean over photon energy. The dip is the lowest clear local minimum from 390 to 750 nm, and its place is only rough.", "r²SCAN puts the filled d bands of Cu too high, so any transitions from them begin too low, in a true metal by some tenths of an eV.", "The lowest plasmon is taken as the first energy at which ε₁ rises through zero with an ε₂ under 2, or under 5 if that zero is sharp. The strongest peak of energy loss can lie far higher. Over 8 eV ε₁ often grazes zero, so the plasmon can be many eV wide, and another zero could have counted. Its energy hasn't been tested against measurement."], "structure": {"cell": {"a": 7.473}, "sites": [["Ca", "6b", 0, 0.5, 0.5], ["Cu", "8c", 0.1225, 0.1225, 0.1225], ["Ga", "8c", 0.3023, 0.3023, 0.3023]], "relaxed_in": "r²SCAN", "starting_structure": "a calculated one from the Alexandria database"}, "values": {"unscreened_plasma_energy_of_free_electrons_eV": 3.91, "lowest_plasmon_eV": 12.35, "interband_onset_eV": null, "reflectance_percent": {"450 nm": 56, "550 nm": 60, "633 nm": 59, "650 nm": 60}, "permittivity_at_633_nm": {"ε1": -5.5, "ε2": 19}, "dip_in_reflectance": {"wavelength_nm": 600, "reflectance_percent": 57}, "interband_ε2": {"0.5 eV": 58, "0.75 eV": 30, "1 eV": 30, "1.25 eV": 26, "1.5 eV": 28, "2 eV": 18, "3 eV": 8.7, "5 eV": 6.5}, "plasmonic_quality_−ε1/ε2_at_633_nm": 0.29, "colour_CIELAB": {"L*": 82, "a*": -5, "b*": 2, "C*": 5}, "sunlight_absorbed_by_an_opaque_piece_percent": 39, "daylight_through_a_10_nm_film_percent": 23, "absorption_of_a_small_sphere_in_water_um2_per_um3": {"400 to 700 nm": 20, "700 to 1350 nm": 5.2}, "mean_interband_ε2_from_800_to_2500_nm": 32}, "ground_state": {"method": "r²SCAN", "program": "dft", "energy_above_hull_meV_per_atom": 30, "magnetic_order": "none"}, "notes_on_the_results": {"notes": ["The mean ε₁ first rises through zero at 1.34 eV, but with an ε₂ of 27 that is too damped to count as a plasmon. The lowest zero that is sharp, or has little loss, is the plasmon at 12.35 eV.", "The mean ε₂ of the transitions between bands is already over 1 at 0.3 eV, the lowest energy that is looked at, so no onset is given. A clear window, in which it stays under 1 just above the plasmon, is looked for only where the plasmon lies under 5 eV.", "The absorption of a small sphere of it in water has no strong, clear peak between 0.5 and 5 eV, but rises to 82 μm² per μm³ by 5 eV. The sphere's plasmon needs ε₁ near −3.5 and a small ε₂."]}, "run_times": {"this_property": ["r²SCAN single point with independent-particle optics (11 atoms, 7×7×7 k-mesh, 156 bands, k·p interpolation between the k-points): 1.8 min on 4 vCPUs (Intel Xeon)."]}}